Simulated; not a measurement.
{"formula": "La2MgRh3Sb4", "space_group": "P-4m2", "property": "orbital make-up of the electronic states", "method": {"name": "r²SCAN, with Löwdin's projections of the states", "program": "our DFT code", "known_error": "In our tests on 61 crystals, our DFT code and VASP agreed within 0.05 eV on a centre and 1 point on a share nine times in ten, but another choice of orbitals often changes a share by 10 to 60% of itself, and typically moves a centre by 0.1 eV, or by 0.3 for an early metal's d and 0.7 for a metal's p."}, "notes": ["Our DFT code projects the states on free atoms' orbitals, made orthogonal by Löwdin's method, and our own script averages over energy, so counts and shares are approximate.", "A shell's centre is the mean energy of the middle 80% of its filled states, over all its element's atoms, and its marks are the means around their 10% and 90% points. Its count includes its share of the bonds, so a formally empty shell has one too.", "Energies are from the Fermi level, and states are counted down to −12 eV, or −17 for La 5d, Sb 5s and Sb 5p. A shell may have gaps between its marks, so its centre is a mean and needn't be a level. Weight in a distant band can pull a mark far out, and the centre too.", "Densities of states are of both spins, and are converged to about 5%, except beside narrow peaks and in dips. Those at the Fermi level are averaged over about 0.1 eV, so beside a steep edge they take in its tail.", "The rest of the states lies in shells that aren't named, such as most elements' outer s, or in no orbital, as between the atoms. Most metals' empty p shells aren't projected on, so their neighbours' counts and shares take in part of that weight.", "The d shell of La is wide enough to take in part of the neighbours' states, so its weight in the filled states and at the Fermi level can be too high.", "The f shell of La is empty in the free atom, so its count is mixed in from other states, and its weight in the filled states and at the Fermi level depends much on the projection.", "These states are calculated without spin–orbit coupling, which would split Sb 5p."], "values": {"filled_shells": {"La 5d": {"electrons_per_atom": 2.2, "centre_eV": -2.48, "lower_mark_eV": null, "upper_mark_eV": -0.5}, "La 4f": {"electrons_per_atom": 0.2, "centre_eV": -1.59, "lower_mark_eV": -4.7, "upper_mark_eV": -0.2}, "Rh 4d": {"electrons_per_atom": 8.5, "centre_eV": -2.54, "lower_mark_eV": -4.6, "upper_mark_eV": -0.9}, "Sb 5s": {"electrons_per_atom": 1.5, "centre_eV": -10.12, "lower_mark_eV": -11.5, "upper_mark_eV": -6.1}, "Sb 5p": {"electrons_per_atom": 3.5, "centre_eV": -3.63, "lower_mark_eV": -5.7, "upper_mark_eV": -1.0}}, "states_at_the_fermi_level_per_eV_per_atom": 0.38, "mean_states_per_eV_per_atom_in_ranges_from_the_fermi_level": {"−1.5 to 0 eV": 0.7, "−0.3 to 0 eV": 0.43, "0 to 0.3 eV": 0.37, "0 to 1.5 eV": 0.41}, "shares_at_the_fermi_level_percent": {"Rh 4d": 38, "Sb 5p": 26, "La 5d": 19, "Sb 5s": 5, "La 4f": 5, "the rest": 8}, "states_at_the_fermi_level_per_eV_per_atom_of_its_element": {"La 5d": 0.36, "La 4f": 0.093, "Rh 4d": 0.48, "Sb 5s": 0.05, "Sb 5p": 0.24}}, "structure": {"cell": {"a": 4.559, "c": 10.922}, "sites": [["La", "2g", 0, 0.5, 0.2597], ["Mg", "1a", 0, 0, 0], ["Rh", "1b", 0.5, 0.5, 0], ["Rh", "2g", 0, 0.5, 0.6163], ["Sb", "1c", 0.5, 0.5, 0.5], ["Sb", "1d", 0, 0, 0.5], ["Sb", "2g", 0, 0.5, 0.856]], "relaxed_in": "r²SCAN", "starting_structure": "a calculated one from the Alexandria database"}, "ground_state": {"method": "r²SCAN", "program": "our DFT code", "energy_above_hull_meV_per_atom": 69, "magnetic_order": "none"}, "notes_on_the_results": {"notes": ["Part of La 5d lies far down, among the s bands, which pull its lower mark down to −7.6 eV, so that isn't given as a value.", "Within 1.5 eV of the Fermi level the density of states, per eV and atom and averaged over about 0.1 eV, is highest (1.13) at the lower end of that range. Within 1.5 eV of the Fermi level it is lowest (0.30) at +0.90 eV."]}, "run_times": {"this_property": ["Our DFT code, r²SCAN single point with density of states (10 atoms, 256 k-points, 1,350-point k-mesh for the density of states): 49 s on 16 vCPUs (AMD EPYC)."]}}